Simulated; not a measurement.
{"step": "Co(CO)3(NO)* → Co(CO)3* + NO*", "covered_by": "Cl*, 8 in the cell, or 6.8 a nm²", "face": "CoSi(100)", "about": "Part of a network of reactions for the thermal atomic layer deposition of CoSi on itself. The slab was cut from the crystal at rev-vdW-DF2's lattice (a = 4.419 Å), and is 7.5 Å thick, with its lowest 50% of atoms held and Co and Si outermost. In rev-vdW-DF2 it had the lowest surface energy, by only 1 to 3%, of 29 endings of 6 low-index faces that aren't polar, each in its smallest cell, at chemical potentials midway between those of the film's equilibria with its two neighbouring solids. In rev-vdW-DF2's tests of this slab with Cl, CO and an adatom, a finer k-mesh than the energies' moved an energy of adsorption by up to 0.008 eV (0.5%), a wider cell (where the site was the same) by 0.005 eV (0.3%), and more held layers by 0.01 eV (0.7%), where the percentages are of those energies' mean size. The clean slab has no moment in rev-vdW-DF2, but r²SCAN+rVV10 has a magnetic state that is 20 meV an atom lower, which isn't used.", "method": "Plane-wave PAW DFT in our DFT code. rev-vdW-DF2 made the structures and vibrations, from starts that learned potentials proposed, and r²SCAN+rVV10, optB88-vdW and RPBE are single points on those structures. optB88-vdW is close kin to rev-vdW-DF2, so their agreement shows little. RPBE has no dispersion, so it binds large fragments too weakly, to the slab and to each other. A star marks what is adsorbed. Energies are electronic, with no zero-point energy unless they say so. PET-MAD ran with D3 dispersion. The slab is Co48Si48, with its lowest 48 atoms held, in a cell of 1.17 nm² by 25 Å, with a dipole correction. Its k-mesh is 2×2 shifted for structures and 3×3 for energies, which are extrapolated from a Gaussian smearing of 0.2 eV. Each energy had a search for lower electronic states. rev-vdW-DF2's also tested for a magnet, and the other methods have spin only where it found one. In a bond or a structure the slab's atoms are marked (s) and the layer's (l), and z is from the slab's highest atom under the layer alone. Atoms count as bonded within 1.22 times the sum of their covalent radii plus 0.1 Å, and hollows of different stacking aren't told apart. Wavenumbers are with the slab held still, so by the reduced mass the stretch of a bond to one of its atoms is too low, by up to about half where that atom is much the lighter. The layer is held still too, so the stretch of a heavy atom's bond to one of its light atoms can be several times too low. The layer's copies are spectators, and whatever the equation names is added to them. Every structure has that same count, which stay whole on the slab but are arranged anew, and its energy is taken against the layer alone, as its own search arranged it, which needn't be the lowest way. What is added can squeeze the spectators into the rest of a small cell, which can cost more than on a wide face at this coverage. Only a metal atom that is added, bare or in a complex, may bond to spectators, and not if one of its ligands is their like. Any other bond to one counts as another species, and so as another step. Whether such a layer would form, or last at a process's temperature, isn't tested here. Each reactant and product is at its lowest found, in a cell of its own with the whole layer. But Co(CO)3(NO)* was sought by landing the free molecule, so a lower form may lie behind a barrier. A path may pass through such a form, and the values still count from the given one.", "the_layer_alone_in_rev-vdW-DF2": {"copies_by_their_bonds": {"Cl to 1 Co and 1 Si": 4, "Cl to 1 Co": 2, "Cl to 1 Si": 2}}, "search": "The learned potential PET-MAD began 18 scans and 40 guesses with the bonds half made, tried tops in 112 further arrangements of the spectators, and refined the lowest. Another search began from a low pose of Co(CO)3(NO)* that DFT had relaxed. DFT tried only the lowest few paths, and a lower one may exist. Moves between sites, of the spectators too, are taken to be faster than the step.", "known_errors": ["Against 15 barriers of small molecules on Ru, Rh, Ir and NiAl, derived from measurements (three are those of functionals that match molecular beams, one of them RPBE), the mean absolute error was 0.41 eV (46% of the mean size) in rev-vdW-DF2, 0.50 (55%) in r²SCAN+rVV10, 0.35 (39%) in optB88-vdW and 0.16 (18%) in RPBE. On average rev-vdW-DF2 put the 7 from the gas 0.56 eV (77%) too low, the 5 splittings on the surface 0.29 eV (31%) too low and the 3 recombinations 0.28 eV (22%) too high. In rev-vdW-DF2, 29 differences between them of over 0.2 eV (0.87 on average) were 58% off, and 86% had the right sign. So rev-vdW-DF2 missed our pass mark (0.2 eV and 25%, with differences under 50% off and 85% right in sign). RPBE met it. Trends between faces are barely tested. No measured case had a halogen, a precursor or a large ligand, or was on Mo or a silicide.", "In all 26 whole reactions that were checked against tabulated enthalpies (of metal halides, carbonyls and RuO₄), all four methods put the way from the gaseous precursor to the film too far uphill, by a mean 1.6 to 1.9 eV a molecule (47% to 57% of the mean size). Their spread doesn't show this error, and how it's shared among the steps is unknown.", "That check is of clean faces. Among spectators only two values were checked, water's binding among O on Ru and CO's barrier to burning among O on Rh (with 0.44 of a layer, against the measured 0.5), and the mean absolute error was 0.18 eV (20% of the mean size) in rev-vdW-DF2, 0.33 (37%) in r²SCAN+rVV10, 0.18 (21%) in optB88-vdW and 0.27 (30%) in RPBE. These are too few for a pass.", "A lower arrangement may exist. A fragment that is no step's reactant has seldom had such a start.", "Of 161 random states and tops on covered faces, a search twice as long from another seed found one lower by over 0.1 eV for 29 (18%), by 1.12 eV at most, and only a higher one for 25. It found one for 1 of the 2 that had none.", "In 14 random cases with no spin in the narrower cells, VASP's r²SCAN+rVV10 gave the saddles' heights over their two ends within 0.008 eV of this program's on average (1.0% of their mean size), and 0.04 eV at worst."], "outcome": "The top is a saddle that was converged on DFT's forces, with a negative curvature along its mode. DFT relaxations from its two sides gave the structures before and after it. Those could stop at 0.05 eV/Å, so either may be a shelf and no true minimum.", "top_above_the_reactants_eV": {"covered": {"rev-vdW-DF2": 1.3, "r²SCAN+rVV10": 1.41, "optB88-vdW": 1.25, "RPBE": 1.15, "range": "0.26 eV, 20% of their mean size (0.16 eV without RPBE)"}}, "top_above_the_free_molecule_eV": {"covered": {"rev-vdW-DF2": -0.05, "r²SCAN+rVV10": -0.63, "optB88-vdW": -0.2, "RPBE": 2.56, "range": "3.19 eV, 371% of their mean size (0.58 eV without RPBE)", "signs": "differ, but only by RPBE's"}}, "entrance": {"about": "A rough estimate of what it costs to get through the layer. PET-MAD pressed the molecule through the layer onto the slab and lifted it off in several ways, and DFT relaxed only the highest point of the lowest one or two, with the height of its centre held and springs that keep its bonds from stretching far, which can raise it. A point whose layer then moved by over 0.8 Å is passed over, so the easiest way in may be lower. It lay 2.6 Å from the slab. That is no saddle, it includes any rearranging of the layer, and the factor has no entropy. In rev-vdW-DF2 it takes 0.7 eV/Å to hold it there, so it's on a steep slope, and the top lies elsewhere. The layer moved by up to 0.3 Å in that relaxation, so a point further in may lie higher.", "above_the_free_molecule_eV": {"r²SCAN+rVV10": 0.56, "optB88-vdW": 0.73, "RPBE": 2.61, "signs": "agree"}, "°C": [200, 300, 400], "log10_Boltzmann_factor": {"rev-vdW-DF2": [-8.7, -7.2, -6.1], "r²SCAN+rVV10": [-6.0, -4.9, -4.2], "optB88-vdW": [-7.8, -6.4, -5.5], "RPBE": [-27.8, -22.9, -19.5], "range": [21.8, 18.0, 15.3], "range_without_RPBE": [2.7, 2.3, 1.9]}}, "rates": {"about": "By transition-state theory, at kT/h over the highest in free energy of the top and the two sides, with no tunnelling, diffusion or count of equivalent paths. Where two fragments meet, a constant is per site, and is to be multiplied by both coverages. The adsorbate's atoms vibrate harmonically on a rigid slab, with imaginary modes and those under 50 cm⁻¹ raised to that, which understates the entropy of what is loosely bound. They leave out the layer's own vibrations and the entropy of its arrangements. The products apart have no energy here, so no rise to them is counted.", "°C": [200, 300, 400], "forward": {"rev-vdW-DF2_zero_point_change_to_the_top_eV": -0.03, "rev-vdW-DF2_prefactor_over_the_top_at_300_°C_per_s": "5.1e+12", "log10_rate_constant_per_s": {"rev-vdW-DF2": [-0.9, 1.5, 3.2], "r²SCAN+rVV10": [-2.0, 0.6, 2.4], "optB88-vdW": [-0.3, 2.0, 3.6], "RPBE": [0.8, 2.9, 4.4], "range": [2.8, 2.3, 2.0], "range_without_RPBE": [1.7, 1.4, 1.2]}}, "from_the_gas": {"about": "Of an ideal gas that is trapped at every collision, and then either leaves or takes this step, on 15 sites a nm². It assumes a free way to where the path begins, which may be a ready hole in the layer, so the real chance may be orders of magnitude lower, as by the entrance's factor.", "collisions_per_site_and_s_at_10_Pa": [6100.0, 5600.0, 5100.0], "log10_chance_per_collision_if_the_way_in_is_free": {"rev-vdW-DF2": [-6.8, -6.8, -6.8], "r²SCAN+rVV10": [-0.7, -1.7, -2.4], "optB88-vdW": [-5.1, -5.4, -5.6], "RPBE": [-34.6, -29.7, -26.3], "range": [33.9, 28.0, 23.9], "range_without_RPBE": [6.1, 5.1, 4.4]}}}, "in_rev-vdW-DF2": {"apart": {"Co(CO)3(NO)*": "Co to 2 Co and 1 Si; C to 1 Co; N to 1 Co and 1 Si; O to 1 Co and 1 Si"}, "along_the_path": {"before": {"eV_against_the_top_on_the_structures_mesh": -1.28, "parting_Co1–N8_Å": 1.93, "bonded": "Co to 2 Co and 1 Si; C to 1 Co; N to 1 Co and 1 Si; O to 1 Co and 1 Si"}, "top": {"eV_against_the_top_on_the_structures_mesh": 0.0, "parting_Co1–N8_Å": 3.46, "bonded": "Co to 1 Co and 1 Si; C to 1 Co; N to 1 Co and 1 Si; O to 1 Co and 1 Si"}, "after": {"eV_against_the_top_on_the_structures_mesh": -0.51, "parting_Co1–N8_Å": 4.16, "bonded": "Co to 1 Co and 1 Si; C to 1 Co; N to 1 Co and 1 Si; O to 1 Co and 1 Si; Co to a spectator's Cl"}}, "at_the_top": {"bonds_to_the_slab_Å": {"Co1–Si(s)": [2.29], "Co1–Co(s)": [2.51], "C2–Co(s)": [1.86], "N8–Si(s)": [1.79], "N8–Co(s)": [1.86], "O9–Si(s)": [1.72], "O9–Co(s)": [1.99]}, "own_bonds_Å": {"Co1–C2": 1.92, "C2–O3": 1.18, "Co1–C4": 1.78, "C4–O5": 1.15, "Co1–C6": 1.77, "C6–O7": 1.15, "N8–O9": 1.49}, "bader_charge_e": -1.92, "bader_charges_e": {"Co1": 0.48, "C2": 0.74, "O3": -1.08, "C4": 0.99, "O5": -1.08, "C6": 0.95, "O7": -1.08, "N8": -0.88, "O9": -0.96}, "work_function_eV": {"the_layer_alone": 6.11, "with_it": 5.8}, "wavenumbers_cm-1": "86i 41 70 76 102 108 113 167 239 318 330 345 348 365 379 415 429 445 477 512 527 594 661 720 1824 1992 2033", "to_the_nearest_spectators_Å": ["O9–Cl(l) 2.76", "O9–Cl(l) 3.02", "N8–Cl(l) 3.17"], "structure_Å": "Co1 0.00 0.00 1.81; C2 -0.52 1.83 1.58; O3 -0.54 2.72 2.34; C4 -0.80 -0.23 3.39; O5 -1.25 -0.42 4.43; C6 1.62 -0.25 2.49; O7 2.61 -0.23 3.06; N8 2.81 1.32 0.30; O9 3.97 0.40 0.37; Si(s) 0.14 -0.95 -0.27; Co(s) -0.75 1.30 -0.19; Co(s) 1.67 0.73 -1.05; Si(s) 3.68 2.87 0.48; Si(s) 3.78 -0.49 -1.10; Co(s) 5.64 1.31 -0.23; Cl(l) 5.28 2.29 1.91; Cl(l) 5.88 -1.29 1.98; Cl(l) 2.48 4.02 1.94"}}, "notes": ["The clean face's top is no saddle.", "Where a top lies below the reactants or the products, the barrier is only the rise to the higher of those.", "In RPBE the reactant lies above the free molecule at this structure, so barriers and rates from that state mean little there."], "doubts": ["Some of these results are doubtful; see the notes after them."], "notes_on_the_results": {"doubts": ["Co(CO)3(NO)*, with the layer, moves an atom of the slab by about 1.05 Å, so it doesn't simply lie on the face as that was cut.", "Co(CO)3(NO)* is 0.64 eV higher in rev-vdW-DF2 in the lowest pose found with no bond past the usual limit.", "Co(CO)3(NO)* on the clean face has a pose 0.45 eV lower in rev-vdW-DF2 that counts as broken, though its Co–C distance is only 2.57 Å, so its energy depends on where a bond is taken to end.", "In rev-vdW-DF2 4 of 5 starts of Co(CO)3(NO)* on the clean face didn't stay as they were. The lowest of those became CoN(CO)2* + CO* + O*, 3.19 eV below the given state, which may be short-lived.", "On PET-MAD 12 of 112 starts of Co(CO)3(NO)* on the clean face broke up, so it may split as it lands. Its state is only the lowest that stayed whole.", "The top, with the layer, moves an atom of the slab by about 1.08 Å, so it doesn't simply lie on the face as that was cut."]}, "run_times": ["a search for a fragment's layers with the learned potential PET-MAD (114 atoms): 3,923 s on 16 vCPUs (AMD EPYC).", "anneals by molecular dynamics, and relaxations with a learned potential, and not DFT (104 atoms): 164 s on one shared H100.", "relaxations with a learned potential, and not DFT (104 atoms): 1 s on one shared H100.", "rev-vdW-DF2 relaxation of a slab in our DFT code, 5 runs (104 atoms): 70 to 108 s each on 16 vCPUs (AMD EPYC).", "rev-vdW-DF2 single point on a slab in our DFT code, with a search for lower electronic states, 2 runs (104 atoms): 36 to 637 s each on 16 vCPUs (AMD EPYC).", "a search for a fragment's poses with the learned potential PET-MAD (105 atoms): 2,188 s on 16 vCPUs (AMD EPYC).", "a search for a step's saddles with the learned potential PET-MAD, 3 runs (105 to 113 atoms): 2,466 to 4,197 s each on 16 vCPUs (AMD EPYC, Intel Xeon).", "a search for a fragment's poses among spectators with the learned potential PET-MAD (113 atoms): 1,436 s on 16 vCPUs (AMD EPYC).", "rev-vdW-DF2 search for a saddle and its ends in our DFT code, with the learned potential PET-MAD choosing the steps, 3 runs (113 atoms): 1,983 to 5,702 s each on 16 vCPUs (AMD EPYC, Intel Xeon).", "r²SCAN+rVV10 single point on a slab in our DFT code, with a search for lower electronic states, 2 runs (104 to 113 atoms): 166 to 410 s each on 16 vCPUs (AMD EPYC).", "optB88-vdW single point on a slab in our DFT code, with a search for lower electronic states, 2 runs (104 to 113 atoms): 77 to 123 s each on 16 vCPUs (AMD EPYC).", "RPBE single point on a slab in our DFT code, with a search for lower electronic states, 2 runs (104 to 113 atoms): 56 to 62 s each on 16 vCPUs (AMD EPYC).", "rev-vdW-DF2 single point on a slab in our DFT code, with a search for lower electronic states (113 atoms): 776 s on 32 vCPUs (Intel Xeon).", "rev-vdW-DF2 force constants of an adsorbate by finite differences in our DFT code, 2 runs (113 atoms): 934 to 1,043 s each on 16 vCPUs (AMD EPYC)."]}